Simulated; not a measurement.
{"material": "amorphous Mg₅₄La₄₆", "family": "amorphous metals", "design": {"base": "Mg", "second": "La", "second_percent": 46, "third": null, "third_percent": 0, "fourth": null, "fourth_percent": 0}, "nominal_atomic_percent": {"La": 46.0, "Mg": 54.0}, "method": "One cell of this glass, which learned potentials quenched from the melt and DFT then relaxed. One cell's values scatter about the glass's. So fast a quench leaves more disorder than a real glass has, and the composition may really crystallise or unmix. VASP then calculated the cells in r²SCAN at one k-point, without spin. A cell counts as relaxed if no force is over 0.15 eV/Å. For the moduli, our DFT code relaxed the atoms of this cell further, to a tolerance of 0.01 eV/Å, in r²SCAN at one k-point, at VASP's volume and with spin treated as in VASP. Atoms moved by up to 0.19 Å, so the moduli are of a slightly different structure from the other values'. Our DFT code then relaxed the atoms again under each of six strains, at ±1%. A cell gives no moduli if an atom then moves by over 0.15 Å. One k-point is coarse for a metal, so a finer mesh could move the moduli either way. The moduli are Voigt's averages, an upper bound. Neighbours are counted within the mean of their solid-angle shells, and their means are over the atoms. The mean bond length averages each kind of bond's median. The formation energy is from the elements' crystals and molecules, whose runs had their own cutoff and k-meshes, with no correction.", "check_against_measurements": {"summary": "Against measurements on amorphous metals, this method's mean error, and its root-mean-square error in a change, were: density 3% high and 9% (31 cases); Young's modulus 9% low and 17% (58 cases, and 2 with no value). Over amorphous materials of all sorts, they were 1% high and 2% for 50 bond lengths, and 1% high and 13% for 53 coordination numbers. No formation energy or thermal conductivity was compared. Magnetisations were compared almost only for alloys rich in Fe, Co and Ni. The spins start parallel, so a dilute alloy can keep a moment here and really be no ferromagnet, as Co₄₅Y₅₅ did, with 0.12 T. Moduli for which DFT relaxed the atoms under strain, as here, weren't compared with measurements. In those that were, a learned potential proposed how the atoms shift, which relaxes them less fully, and so gives stiffer values. So this record's method is probably further below measured moduli, on average, than that comparison shows.", "properties": {"density": {"bar": "missed, with an error in a change of 9%, against a bar of 5.5% and 80% for predicting no change", "least_change_taken_as_resolved": "10%"}, "Young's modulus": {"bar": "unchecked", "least_change_taken_as_resolved": "22%"}}}, "atoms_in_the_cell": {"La": 46, "Mg": 54}, "density_g_per_cm3": 4.246, "youngs_modulus_gpa": 30.491, "mean_coordination": 12.4, "mean_bond_length_angstrom": 3.505, "formation_energy_ev_per_atom": -0.027, "bulk_modulus_gpa": 32.191, "shear_modulus_gpa": 11.359, "failures": [], "structure_from_the_learned_potential": {"cubic_cell_side_angstrom": 14.487, "positions_angstrom": {"La": [[0.208, 4.157, 13.165], [5.773, 0.269, 0.427], [4.105, 9.107, 4.045], [5.524, 4.015, 1.324], [7.88, 2.067, 1.847], [14.157, 1.601, 1.015], [9.756, 5.365, 1.515], [0.704, 0.056, 12.305], [4.027, 5.147, 4.448], [10.003, 6.821, 5.429], [7.306, 6.216, 14.301], [9.961, 5.232, 11.565], [8.331, 8.841, 11.78], [13.62, 5.843, 10.298], [3.379, 1.259, 3.108], [10.584, 11.335, 14.249], [10.733, 1.199, 7.797], [11.363, 3.804, 4.63], [12.715, 2.768, 11.093], [14.01, 10.476, 9.454], [1.858, 2.427, 9.957], [11.402, 0.65, 2.196], [5.596, 11.579, 10.391], [9.671, 8.932, 1.938], [0.928, 13.875, 3.662], [13.141, 14.033, 9.649], [0.822, 10.273, 3.227], [4.769, 3.134, 11.74], [6.757, 10.638, 4.419], [11.718, 6.414, 13.95], [1.267, 6.773, 4.323], [4.581, 8.554, 12.56], [5.309, 4.4, 7.913], [2.036, 10.113, 0.389], [8.69, 12.677, 2.424], [12.948, 9.216, 5.904], [11.264, 8.359, 8.65], [3.445, 1.354, 6.32], [2.491, 12.964, 8.631], [6.422, 9.742, 0.791], [0.279, 2.984, 4.556], [0.691, 8.195, 11.919], [11.909, 11.187, 3.449], [3.201, 5.483, 13.129], [10.299, 12.053, 11.086], [12.079, 14.355, 5.144]], "Mg": [[7.916, 2.901, 13.131], [13.175, 9.402, 0.5], [14.322, 12.175, 6.397], [9.173, 0.038, 13.946], [4.849, 10.233, 7.215], [8.214, 13.641, 9.049], [7.819, 2.928, 9.781], [13.268, 4.687, 1.937], [13.553, 3.152, 7.803], [1.791, 4.708, 7.214], [2.185, 11.413, 11.702], [11.826, 8.958, 11.908], [8.303, 6.437, 8.633], [7.154, 1.254, 7.133], [5.746, 8.116, 9.219], [6.86, 7.285, 3.094], [1.843, 9.931, 6.543], [4.277, 12.126, 2.342], [7.001, 0.232, 11.637], [8.017, 10.366, 8.217], [8.567, 3.861, 6.786], [2.812, 2.099, 14.121], [12.555, 7.442, 2.972], [5.818, 13.026, 7.194], [10.987, 4.749, 8.297], [2.914, 9.398, 9.449], [0.64, 7.036, 0.781], [11.076, 2.889, 14.063], [2.917, 6.059, 9.925], [7.504, 12.074, 13.142], [3.538, 12.398, 5.251], [9.048, 1.31, 4.762], [8.79, 13.055, 6.014], [12.038, 14.355, 13.178], [13.247, 5.888, 6.512], [4.513, 11.922, 13.613], [2.345, 13.615, 0.543], [13.628, 11.491, 12.545], [3.569, 7.33, 7.038], [7.777, 4.704, 4.093], [3.916, 14.309, 11.857], [5.116, 0.816, 9.247], [13.831, 12.63, 0.867], [6.465, 5.822, 11.075], [11.257, 11.94, 7.634], [6.192, 14.11, 4.234], [0.298, 0.613, 7.019], [6.041, 2.556, 4.714], [6.581, 7.526, 6.189], [9.714, 10.1, 5.667], [1.97, 4.329, 1.76], [3.85, 7.142, 1.413], [9.92, 1.102, 11.126], [0.667, 7.639, 8.105]]}}, "structure_relaxed_by_dft": {"cubic_cell_side_angstrom": 14.442, "positions_angstrom": {"La": [[14.276, 4.21, 13.304], [5.709, 0.248, 0.45], [4.172, 9.014, 3.809], [5.471, 3.93, 1.178], [7.818, 1.941, 1.806], [13.998, 1.788, 1.124], [9.976, 5.368, 1.554], [0.599, 0.113, 12.299], [4.167, 5.124, 4.229], [10.07, 6.689, 5.461], [7.148, 6.172, 14.358], [9.796, 5.013, 11.469], [8.407, 8.676, 11.877], [13.376, 6.032, 10.071], [3.386, 1.298, 2.951], [10.596, 11.321, 14.322], [10.728, 1.273, 7.806], [11.378, 3.711, 4.508], [12.681, 2.762, 11.032], [14.072, 10.407, 9.388], [1.756, 2.508, 9.94], [11.258, 0.456, 2.161], [5.593, 11.537, 10.385], [9.591, 8.867, 1.945], [0.911, 13.898, 3.645], [13.019, 13.855, 9.632], [0.75, 10.365, 3.339], [4.728, 3.141, 11.442], [6.728, 10.593, 4.559], [11.938, 6.391, 13.827], [1.293, 6.939, 4.408], [4.509, 8.61, 12.487], [5.293, 4.344, 7.775], [1.987, 10.161, 0.453], [8.481, 12.489, 2.411], [12.948, 9.181, 6.362], [10.576, 8.453, 8.726], [3.43, 1.293, 6.472], [2.493, 12.94, 8.666], [6.415, 9.734, 0.925], [0.615, 3.04, 4.588], [0.756, 8.22, 11.879], [11.804, 11.224, 3.482], [2.935, 5.382, 12.919], [10.178, 11.953, 10.998], [12.082, 14.339, 5.186]], "Mg": [[7.73, 2.813, 13.043], [13.143, 9.373, 0.61], [14.343, 12.2, 6.414], [9.079, 14.407, 13.842], [4.82, 10.18, 7.187], [8.21, 13.667, 8.997], [7.786, 2.776, 9.667], [13.442, 4.953, 2.142], [13.567, 3.213, 7.732], [1.904, 4.741, 7.221], [2.204, 11.421, 11.726], [11.863, 9.016, 11.86], [8.165, 6.109, 8.637], [7.099, 1.211, 7.026], [5.917, 8.143, 9.173], [6.958, 7.218, 3.173], [1.911, 9.898, 6.489], [4.256, 12.148, 2.379], [6.948, 0.169, 11.624], [7.894, 10.585, 8.087], [8.54, 3.776, 6.667], [2.748, 2.123, 13.974], [12.579, 7.634, 3.148], [5.806, 12.955, 7.158], [10.912, 4.72, 8.194], [2.985, 9.347, 9.417], [0.739, 7.081, 0.838], [10.875, 2.76, 13.978], [3.191, 6.199, 9.798], [7.466, 11.939, 13.123], [3.489, 12.324, 5.259], [9.004, 1.293, 4.726], [8.789, 13.015, 5.925], [11.935, 14.303, 13.125], [13.296, 5.84, 6.46], [4.499, 11.868, 13.613], [2.301, 13.595, 0.492], [13.614, 11.458, 12.532], [3.76, 7.354, 6.891], [7.833, 4.583, 3.946], [3.851, 14.262, 11.845], [5.196, 0.705, 9.245], [13.797, 12.646, 0.86], [6.4, 5.866, 11.076], [11.134, 11.945, 7.577], [6.094, 14.016, 4.25], [0.262, 0.675, 7.144], [6.026, 2.492, 4.64], [6.753, 7.531, 6.233], [9.675, 9.979, 5.652], [1.998, 4.373, 1.654], [3.837, 7.045, 1.207], [9.861, 1.076, 11.1], [0.969, 7.542, 8.073]]}}, "run_times": ["tight r²SCAN relaxation in our DFT code, 6 runs (100 atoms): 49 to 262 s each on 16 vCPUs (AMD EPYC, Intel Xeon).", "r²SCAN relaxations in our DFT code at a strain of each sign, 22 runs (100 atoms): 77 to 491 s each on 16 vCPUs (AMD EPYC, Intel Xeon)."]}